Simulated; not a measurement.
{"formula": "Na2Si3O7", "space_group": "P2_1/c", "property": "refractive index and optical absorption", "method": {"name": "r²SCAN by independent particles, moved to HSE06's gap, without excitons, local fields, phonons or spin–orbit coupling", "program": "dft", "known_error": "In our tests on 54 crystals with direct gaps over 1.2 eV, it missed the refractive index measured below the gap by 3% on average, while Abbe numbers were about a quarter too high, and absorption near the edge was often only half the measured."}, "notes": ["The onsets share the error of HSE06's gap. In our tests on 19 crystals other than halides to which it gave over 6 eV, HSE06 missed the measured gap, mostly an edge of absorption, by 0.65 eV on average, and was usually too narrow.", "The remaining notes are on the crystal's structure and ground state.", "The gap in r²SCAN is typically 20 to 30% too narrow, by our tests."], "caution": "The crystal's structure or ground state is in some doubt; see the notes after the results.", "structure": {"cell": {"a": 7.212, "b": 10.582, "c": 9.805, "beta": 120.39}, "sites": [["Na", "4e", 0.2141, 0.198, 0.1194], ["Na", "4e", 0.2497, 0.5632, 0.0726], ["Si", "4e", 0.1638, 0.0675, 0.8145], ["Si", "4e", 0.2793, 0.6047, 0.727], ["Si", "4e", 0.3797, 0.6847, 0.476], ["O", "4e", 0.015, 0.5995, 0.6341], ["O", "4e", 0.1, 0.1057, 0.6415], ["O", "4e", 0.2163, 0.585, 0.3454], ["O", "4e", 0.3274, 0.7053, 0.6177], ["O", "4e", 0.3526, 0.6795, 0.8938], ["O", "4e", 0.3729, 0.1437, 0.953], ["O", "4e", 0.3926, 0.026, 0.2535]], "relaxed_in": "r²SCAN", "starting_structure": "a calculated one from the Materials Project"}, "values": {"refractive_index_at_long_wavelengths": 1.5, "electronic_permittivity": 2.25, "refractive_index_at_589_nm": 1.51, "refractive_index_at_589_nm_by_polarisation": {"at 42° from a": 1.5, "along b": 1.51, "at 11° from c": 1.52}, "birefringence_at_long_wavelengths": 0.012, "birefringence_at_589_nm": 0.013, "abbe_number": 73, "onset_of_direct_absorption_at_1_per_μm_eV": 6.32, "onset_above_band_gap_eV": 0.18, "onset_of_direct_absorption_at_10_per_μm_eV": 8.08, "direct_absorption_at_589_nm_per_μm": 0, "efficiency_of_an_ideal_solar_cell_0.5_μm_thick_by_direct_absorption_percent": 0.0}, "ground_state": {"method": "r²SCAN", "program": "dft", "energy_above_hull_meV_per_atom": 18, "magnetic_order": "none"}, "notes_on_the_results": {"notes": ["Every transition is moved up by 1.11 eV, which makes the least direct gap 6.17 eV, as in HSE06. The band gap in HSE06 is 6.14 eV, and without phonons nothing is absorbed between the two.", "The transition across r²SCAN's least direct gap, at Γ, is weak: its Kane energy 2|p|²/m is 0.12 eV, as a mean over polarisations. That is summed over the 3 transitions within about 0.03 eV of the lowest. The first transition at that point whose mean Kane energy is 1 eV or more lies 1.86 eV higher.", "Some polarisation reaches 1 per μm at 6.24 eV, and at 6.58 eV all of them do, a spread of 0.34 eV. The first polarisation lies at 18° from c and the last along b, 90° apart.", "The remaining notes are on the crystal's structure and ground state.", "Learned potentials relaxed some other structures of this formula and put them higher, and DFT didn't calculate them, so one may still be lower."]}, "run_times": {"this_property": ["HSE06 single point with band energies (48 atoms, 12 k-points, bands at 7 k-points): 51 s on 16 vCPUs (AMD EPYC).", "r²SCAN single point with independent-particle optics (48 atoms, 36 k-points, 284 bands, k·p interpolation between the k-points): 55 s on 16 vCPUs (AMD EPYC).", "r²SCAN single point with independent-particle optics (48 atoms, 36 k-points, 1 k-point for the optics, 89 empty bands): 20 s on 16 vCPUs (AMD EPYC).", "Together these used 34 vCPU-minutes."]}}